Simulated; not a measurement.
{"material": "amorphous Ga₁O₁.₂₉N₀.₁₄ on GaN", "family": "amorphous insulators on GaN and silicon carbide", "design": {"channel": "GaN", "host": "Ga", "guest": null, "share": 0.1, "nitrogen": 0.1}, "what": "one periodic stack of amorphous Ga₁O₁.₂₉N₀.₁₄ and GaN(0001), with two interfaces", "formula": "Ga175H18N129O78", "method": "Quenched from the melt with the learned potential PET-MAD, and partly relaxed in r²SCAN with the channel's inner planes held. The barriers use this stack's line-up, HSE06 edges for the channel, and dielectric-dependent PBE0 edges for the vibrating glass. The channel is two mirrored halves, whose backs are capped with hydrogen and face each other across a gap.", "check_against_measurements": {"summary": "Barriers for holes were compared with 18 photoemission values from three groups, mostly of simple oxides on GaN. A change of insulator within one group's values was 0.63 eV off, against 1.03 eV for predicting no change, but among the metal oxides alone it was hardly better than predicting no change. Barriers for electrons failed the same check (1.6 eV off, no better than no change), and oxynitrides, the interface's own dipole and the other properties are unchecked.", "properties": {"barrier for holes": {"bar": "missed, with an error in a change of 0.63 eV, where 0.5 was allowed and predicting no change gives 1.03", "least_change_taken_as_resolved": "0.65 eV"}}, "failed": {"barrier for electrons": "an error in a change of 1.63 eV, against a bar of 0.50 and 1.60 for predicting no change"}}, "known_limit": "Against 12 measured cases on GaN and SiC, ten of this method's conduction edges were within about 0.8 eV, as often high as low. MgO's was about 3 eV too low, and that of an oxide of Al and Ti 1.5 eV too high. So a change in the barrier for electrons between insulators was no better than predicting none.", "caveats": ["By our own rule, a cell is partly crystallised if its cations' strongest Bragg peak is over half a perfect crystal's. Glassy ones have 0.15 to 0.4 of it, and some lie between.", "The hybrid's gaps of these glasses can miss those of real films by about 2 eV either way. Silica's is 9.9 eV against a measured 8.9 (Afanas'ev and Stesmans, 2000), and MgO's barriers on GaN are 2.3 eV for holes and 0.1 for electrons, against a measured 1.2 and 2.8 (Supardan and colleagues, 2019)."], "against_photoemission": "This very pair wasn't compared. In the check's Ga₂O₃ on GaN, the insulator's conduction edge over the channel's valence edge is 0.38 eV below one group's measured value, and the barrier for holes is within 0.1 eV of one group's measured value. Nitrogen moves the valence edge, and this design may miss by another amount.", "quench_ps": 14.1, "partly_crystallised": false, "strongest_bragg_peak_of_the_cations": 0.403, "barriers_ev": {"electrons": 0.049, "holes": 1.084}, "r2scan_gap_at_one_k_point_ev": 1.721, "largest_force_left_ev_angstrom": 0.061, "structure_from_learned_potential": {"lattice_angstrom": [[9.567, 5.524, 0.0], [-9.567, 5.524, 0.0], [0.0, 0.0, 47.888]], "sites_fractional": [["Ga", 0.001, 0.4929, 0.5847], ["Ga", 0.168, 0.8269, 0.5847], ["Ga", 0.9995, 0.991, 0.5869], ["Ga", 0.1686, 0.3298, 0.5863], ["Ga", 0.3351, 0.661, 0.5832], ["Ga", 0.3403, 0.1633, 0.5873], ["Ga", 0.5023, 0.4948, 0.5863], ["Ga", 0.669, 0.8243, 0.5864], ["Ga", 0.5014, 0.9937, 0.587], ["Ga", 0.6706, 0.3254, 0.5862], ["Ga", 0.8375, 0.6614, 0.5854], ["Ga", 0.8352, 0.1586, 0.5853], ["N", 0.1669, 0.6603, 0.5714], ["N", 0.3352, 0.995, 0.5727], ["N", 0.169, 0.1606, 0.5744], ["N", 0.3363, 0.4932, 0.572], ["N", 0.5047, 0.8291, 0.5723], ["N", 0.5052, 0.3302, 0.573], ["N", 0.6694, 0.6597, 0.5727], ["N", 0.8342, 0.9917, 0.5726], ["N", 0.6682, 0.1595, 0.5724], ["N", 0.8342, 0.4938, 0.5723], ["N", 0.0019, 0.828, 0.5721], ["N", 0.001, 0.3261, 0.5723], ["Ga", 0.1664, 0.666, 0.5311], ["Ga", 0.334, 0.9997, 0.532], ["Ga", 0.1671, 0.1656, 0.5327], ["Ga", 0.3338, 0.4987, 0.5315], ["Ga", 0.5013, 0.8338, 0.5318], ["Ga", 0.5008, 0.333, 0.5322], ["Ga", 0.6668, 0.6658, 0.5319], ["Ga", 0.8333, 0.9986, 0.5319], ["Ga", 0.6666, 0.1656, 0.5319], ["Ga", 0.8331, 0.4991, 0.5317], ["Ga", 0.0001, 0.8329, 0.5316], ["Ga", 0.0002, 0.3323, 0.5316], ["N", 0.0, 0.5, 0.5183], ["N", 0.1667, 0.8333, 0.5183], ["N", 0.0, 0.0, 0.5183], ["N", 0.1667, 0.3333, 0.5183], ["N", 0.3333, 0.6667, 0.5183], ["N", 0.3333, 0.1667, 0.5183], ["N", 0.5, 0.5, 0.5183], ["N", 0.6667, 0.8333, 0.5183], ["N", 0.5, 0.0, 0.5183], ["N", 0.6667, 0.3333, 0.5183], ["N", 0.8333, 0.6667, 0.5183], ["N", 0.8333, 0.1667, 0.5183], ["Ga", 0.0, 0.5, 0.4774], ["Ga", 0.1667, 0.8333, 0.4774], ["Ga", 0.0, 0.0, 0.4774], ["Ga", 0.1667, 0.3333, 0.4774], ["Ga", 0.3333, 0.6667, 0.4774], ["Ga", 0.3333, 0.1667, 0.4774], ["Ga", 0.5, 0.5, 0.4774], ["Ga", 0.6667, 0.8333, 0.4774], ["Ga", 0.5, 0.0, 0.4774], ["Ga", 0.6667, 0.3333, 0.4774], ["Ga", 0.8333, 0.6667, 0.4774], ["Ga", 0.8333, 0.1667, 0.4774], ["N", 0.1667, 0.6667, 0.4641], ["N", 0.3333, 1.0, 0.4641], ["N", 0.1667, 0.1667, 0.4641], ["N", 0.3333, 0.5, 0.4641], ["N", 0.5, 0.8333, 0.4641], ["N", 0.5, 0.3333, 0.4641], ["N", 0.6667, 0.6667, 0.4641], ["N", 0.8333, 1.0, 0.4641], ["N", 0.6667, 0.1667, 0.4641], ["N", 0.8333, 0.5, 0.4641], ["N", 0.0, 0.8333, 0.4641], ["N", 1.0, 0.3333, 0.4641], ["Ga", 0.1667, 0.6667, 0.4232], ["Ga", 0.3333, 1.0, 0.4232], ["Ga", 0.1667, 0.1667, 0.4232], ["Ga", 0.3333, 0.5, 0.4232], ["Ga", 0.5, 0.8333, 0.4232], ["Ga", 0.5, 0.3333, 0.4232], ["Ga", 0.6667, 0.6667, 0.4232], ["Ga", 0.8333, 1.0, 0.4232], ["Ga", 0.6667, 0.1667, 0.4232], ["Ga", 0.8333, 0.5, 0.4232], ["Ga", 0.0, 0.8333, 0.4232], ["Ga", 1.0, 0.3333, 0.4232], ["N", 0.0, 0.5, 0.4098], ["N", 0.1667, 0.8333, 0.4098], ["N", 0.0, 0.0, 0.4098], ["N", 0.1667, 0.3333, 0.4098], ["N", 0.3333, 0.6667, 0.4098], ["N", 0.3333, 0.1667, 0.4098], ["N", 0.5, 0.5, 0.4098], ["N", 0.6667, 0.8333, 0.4098], ["N", 0.5, 0.0, 0.4098], ["N", 0.6667, 0.3333, 0.4098], ["N", 0.8333, 0.6667, 0.4098], ["N", 0.8333, 0.1667, 0.4098], ["Ga", 0.0, 0.5, 0.369], ["Ga", 0.1667, 0.8333, 0.369], ["Ga", 0.0, 0.0, 0.369], ["Ga", 0.1667, 0.3333, 0.369], ["Ga", 0.3333, 0.6667, 0.369], ["Ga", 0.3333, 0.1667, 0.369], ["Ga", 0.5, 0.5, 0.369], ["Ga", 0.6667, 0.8333, 0.369], ["Ga", 0.5, 0.0, 0.369], ["Ga", 0.6667, 0.3333, 0.369], ["Ga", 0.8333, 0.6667, 0.369], ["Ga", 0.8333, 0.1667, 0.369], ["N", 0.1667, 0.6667, 0.3556], ["N", 0.3333, 1.0, 0.3556], ["N", 0.1667, 0.1667, 0.3556], ["N", 0.3333, 0.5, 0.3556], ["N", 0.5, 0.8333, 0.3556], ["N", 0.5, 0.3333, 0.3556], ["N", 0.6667, 0.6667, 0.3556], ["N", 0.8333, 1.0, 0.3556], ["N", 0.6667, 0.1667, 0.3556], ["N", 0.8333, 0.5, 0.3556], ["N", 0.0, 0.8333, 0.3556], ["N", 1.0, 0.3333, 0.3556], ["H", 0.3333, 1.0, 0.3343], ["H", 0.1667, 0.1667, 0.3343], ["H", 0.3333, 0.5, 0.3343], ["H", 0.5, 0.8333, 0.3343], ["H", 0.6667, 0.6667, 0.3343], ["H", 0.6667, 0.1667, 0.3343], ["H", 0.8333, 0.5, 0.3343], ["H", 0.0, 0.8333, 0.3343], ["H", 1.0, 0.3333, 0.3343], ["Ga", 0.0017, 0.503, 0.0018], ["Ga", 0.1626, 0.8353, 0.9975], ["Ga", 0.9946, 0.001, 0.0008], ["Ga", 0.1627, 0.3348, 1.0], ["Ga", 0.3339, 0.6687, 0.0006], ["Ga", 0.3324, 0.1681, 0.9989], ["Ga", 0.4983, 0.499, 1.0], ["Ga", 0.6687, 0.8352, 0.9989], ["Ga", 0.503, 0.004, 0.0052], ["Ga", 0.6721, 0.3394, 1.0], ["Ga", 0.8342, 0.6711, 0.0018], ["Ga", 0.8242, 0.1645, 0.9973], ["N", 0.1696, 0.6723, 0.0131], ["N", 0.3327, 0.0005, 0.0123], ["N", 0.164, 0.1682, 0.0129], ["N", 0.332, 0.5008, 0.0137], ["N", 0.5011, 0.8352, 0.013], ["N", 0.5025, 0.3353, 0.0128], ["N", 0.6638, 0.6666, 0.0132], ["N", 0.8287, 0.0019, 0.0137], ["N", 0.6652, 0.1718, 0.0143], ["N", 0.8362, 0.505, 0.0144], ["N", 0.0006, 0.8374, 0.0142], ["N", 0.994, 0.3306, 0.0126], ["Ga", 0.1673, 0.6682, 0.054], ["Ga", 0.3316, 0.9998, 0.054], ["Ga", 0.1661, 0.1668, 0.0538], ["Ga", 0.3331, 0.4996, 0.0542], ["Ga", 0.5006, 0.8325, 0.0546], ["Ga", 0.5006, 0.3336, 0.0537], ["Ga", 0.6662, 0.6666, 0.0541], ["Ga", 0.8327, 0.0005, 0.0539], ["Ga", 0.6683, 0.1686, 0.0549], ["Ga", 0.8337, 0.5006, 0.0547], ["Ga", 0.0005, 0.8341, 0.0543], ["Ga", 0.9988, 0.332, 0.0537], ["N", 0.0, 0.5, 0.0676], ["N", 0.1667, 0.8333, 0.0676], ["N", 0.0, 0.0, 0.0676], ["N", 0.1667, 0.3333, 0.0676], ["N", 0.3333, 0.6667, 0.0676], ["N", 0.3333, 0.1667, 0.0676], ["N", 0.5, 0.5, 0.0676], ["N", 0.6667, 0.8333, 0.0676], ["N", 0.5, 0.0, 0.0676], ["N", 0.6667, 0.3333, 0.0676], ["N", 0.8333, 0.6667, 0.0676], ["N", 0.8333, 0.1667, 0.0676], ["Ga", 0.0, 0.5, 0.1085], ["Ga", 0.1667, 0.8333, 0.1085], ["Ga", 0.0, 0.0, 0.1085], ["Ga", 0.1667, 0.3333, 0.1085], ["Ga", 0.3333, 0.6667, 0.1085], ["Ga", 0.3333, 0.1667, 0.1085], ["Ga", 0.5, 0.5, 0.1085], ["Ga", 0.6667, 0.8333, 0.1085], ["Ga", 0.5, 0.0, 0.1085], ["Ga", 0.6667, 0.3333, 0.1085], ["Ga", 0.8333, 0.6667, 0.1085], ["Ga", 0.8333, 0.1667, 0.1085], ["N", 0.1667, 0.6667, 0.1218], ["N", 0.3333, 1.0, 0.1218], ["N", 0.1667, 0.1667, 0.1218], ["N", 0.3333, 0.5, 0.1218], ["N", 0.5, 0.8333, 0.1218], ["N", 0.5, 0.3333, 0.1218], ["N", 0.6667, 0.6667, 0.1218], ["N", 0.8333, 1.0, 0.1218], ["N", 0.6667, 0.1667, 0.1218], ["N", 0.8333, 0.5, 0.1218], ["N", 0.0, 0.8333, 0.1218], ["N", 1.0, 0.3333, 0.1218], ["Ga", 0.1667, 0.6667, 0.1627], ["Ga", 0.3333, 1.0, 0.1627], ["Ga", 0.1667, 0.1667, 0.1627], ["Ga", 0.3333, 0.5, 0.1627], ["Ga", 0.5, 0.8333, 0.1627], ["Ga", 0.5, 0.3333, 0.1627], ["Ga", 0.6667, 0.6667, 0.1627], ["Ga", 0.8333, 1.0, 0.1627], ["Ga", 0.6667, 0.1667, 0.1627], ["Ga", 0.8333, 0.5, 0.1627], ["Ga", 0.0, 0.8333, 0.1627], ["Ga", 1.0, 0.3333, 0.1627], ["N", 0.0, 0.5, 0.1761], ["N", 0.1667, 0.8333, 0.1761], ["N", 0.0, 0.0, 0.1761], ["N", 0.1667, 0.3333, 0.1761], ["N", 0.3333, 0.6667, 0.1761], ["N", 0.3333, 0.1667, 0.1761], ["N", 0.5, 0.5, 0.1761], ["N", 0.6667, 0.8333, 0.1761], ["N", 0.5, 0.0, 0.1761], ["N", 0.6667, 0.3333, 0.1761], ["N", 0.8333, 0.6667, 0.1761], ["N", 0.8333, 0.1667, 0.1761], ["Ga", 0.0, 0.5, 0.2169], ["Ga", 0.1667, 0.8333, 0.2169], ["Ga", 0.0, 0.0, 0.2169], ["Ga", 0.1667, 0.3333, 0.2169], ["Ga", 0.3333, 0.6667, 0.2169], ["Ga", 0.3333, 0.1667, 0.2169], ["Ga", 0.5, 0.5, 0.2169], ["Ga", 0.6667, 0.8333, 0.2169], ["Ga", 0.5, 0.0, 0.2169], ["Ga", 0.6667, 0.3333, 0.2169], ["Ga", 0.8333, 0.6667, 0.2169], ["Ga", 0.8333, 0.1667, 0.2169], ["N", 0.1667, 0.6667, 0.2303], ["N", 0.3333, 1.0, 0.2303], ["N", 0.1667, 0.1667, 0.2303], ["N", 0.3333, 0.5, 0.2303], ["N", 0.5, 0.8333, 0.2303], ["N", 0.5, 0.3333, 0.2303], ["N", 0.6667, 0.6667, 0.2303], ["N", 0.8333, 1.0, 0.2303], ["N", 0.6667, 0.1667, 0.2303], ["N", 0.8333, 0.5, 0.2303], ["N", 0.0, 0.8333, 0.2303], ["N", 1.0, 0.3333, 0.2303], ["H", 0.3333, 1.0, 0.2516], ["H", 0.1667, 0.1667, 0.2516], ["H", 0.3333, 0.5, 0.2516], ["H", 0.5, 0.8333, 0.2516], ["H", 0.6667, 0.6667, 0.2516], ["H", 0.6667, 0.1667, 0.2516], ["H", 0.8333, 0.5, 0.2516], ["H", 0.0, 0.8333, 0.2516], ["H", 1.0, 0.3333, 0.2516], ["O", 0.0013, 0.3417, 0.8127], ["Ga", 0.0224, 0.3039, 0.7751], ["Ga", 0.7277, 0.1578, 0.7544], ["N", 0.5076, 0.9866, 0.6268], ["O", 0.0293, 0.7874, 0.708], ["Ga", 0.1729, 0.1444, 0.6744], ["Ga", 0.3316, 0.787, 0.8411], ["Ga", 0.5967, 0.2949, 0.7963], ["O", 0.9725, 0.8859, 0.7496], ["O", 0.5025, 0.4915, 0.6259], ["O", 0.4027, 0.2103, 0.8699], ["O", 0.2011, 0.8441, 0.7595], ["N", 0.2147, 0.646, 0.7199], ["Ga", 0.8512, 0.3004, 0.7066], ["O", 0.8934, 0.5645, 0.911], ["Ga", 0.8171, 0.0012, 0.9424], ["O", 0.9221, 0.4279, 0.8579], ["Ga", 0.0914, 0.779, 0.7907], ["Ga", 0.2383, 0.2029, 0.8785], ["O", 0.7591, 0.3681, 0.8162], ["O", 0.4444, 0.7878, 0.8731], ["N", 0.0075, 0.1524, 0.6707], ["Ga", 0.3495, 0.9958, 0.6463], ["O", 0.8465, 0.6689, 0.9631], ["Ga", 0.5026, 0.6613, 0.9456], ["Ga", 0.0326, 0.3171, 0.6527], ["O", 0.28, 0.9157, 0.8559], ["O", 0.3527, 0.9858, 0.7211], ["O", 0.902, 0.3068, 0.748], ["Ga", 0.8371, 0.6725, 0.884], ["O", 0.1829, 0.9858, 0.6619], ["O", 0.2655, 0.3077, 0.911], ["Ga", 0.7967, 0.2513, 0.8426], ["O", 0.9248, 0.8219, 0.911], ["O", 0.463, 0.815, 0.7656], ["Ga", 0.7002, 0.4781, 0.7044], ["O", 0.6548, 0.812, 0.9604], ["O", 0.4654, 0.6499, 0.6664], ["O", 0.1601, 0.8129, 0.6235], ["Ga", 0.5962, 0.3097, 0.8817], ["O", 0.3384, 0.3195, 0.6674], ["Ga", 0.9758, 0.4737, 0.8943], ["Ga", 0.0137, 0.8267, 0.6471], ["Ga", 0.4987, 0.8134, 0.6411], ["O", 0.442, 0.5507, 0.7424], ["O", 0.5845, 0.1432, 0.7762], ["O", 0.3227, 0.8017, 0.6641], ["O", 0.8483, 0.1192, 0.8454], ["O", 0.84, 0.6516, 0.6248], ["O", 0.986, 0.1034, 0.9162], ["O", 0.5411, 0.3258, 0.7215], ["Ga", 0.1683, 0.6509, 0.6414], ["O", 0.0025, 0.4951, 0.6234], ["O", 0.6989, 0.316, 0.625], ["O", 0.906, 0.6422, 0.7909], ["O", 0.1335, 0.2921, 0.8688], ["O", 0.0813, 0.0252, 0.8678], ["O", 0.1754, 0.351, 0.6245], ["O", 0.1596, 0.3472, 0.7249], ["Ga", 0.3426, 0.8274, 0.7383], ["O", 0.7417, 0.6229, 0.7289], ["Ga", 0.1729, 0.5237, 0.946], ["O", 0.0218, 0.5225, 0.9628], ["N", 0.6742, 0.4809, 0.6656], ["Ga", 0.1528, 0.1956, 0.7396], ["O", 0.7009, 0.4904, 0.8673], ["O", 0.609, 0.4455, 0.776], ["O", 0.0109, 0.135, 0.766], ["O", 0.3074, 0.2327, 0.7632], ["Ga", 0.8491, 0.5339, 0.838], ["O", 0.1724, 0.0912, 0.7132], ["O", 0.1871, 0.4795, 0.777], ["O", 0.2715, 0.5886, 0.8451], ["O", 0.8377, 0.1428, 0.6241], ["O", 0.1808, 0.7024, 0.8119], ["Ga", 0.3398, 0.678, 0.6887], ["Ga", 0.0999, 0.8878, 0.8481], ["Ga", 0.2496, 0.1399, 0.7995], ["Ga", 0.5771, 0.7479, 0.7453], ["O", 0.4776, 0.4937, 0.9605], ["O", 0.7583, 0.7907, 0.8706], ["Ga", 0.0324, 0.2111, 0.8367], ["Ga", 0.8423, 0.4831, 0.6454], ["O", 0.5014, 0.1563, 0.67], ["Ga", 0.5566, 0.9617, 0.7903], ["O", 0.3323, 0.6617, 0.6215], ["O", 0.9464, 0.9653, 0.9634], ["O", 0.733, 0.3598, 0.9632], ["N", 0.6753, 0.1354, 0.716], ["Ga", 0.3205, 0.3233, 0.9468], ["O", 0.8598, 0.3123, 0.6672], ["O", 0.3283, 0.1814, 0.9618], ["O", 0.3422, 0.6629, 0.9609], ["O", 0.1754, 0.2311, 0.8159], ["O", 0.741, 0.0293, 0.7779], ["O", 0.1358, 0.9476, 0.8092], ["O", 0.9641, 0.9471, 0.6246], ["Ga", 0.0716, 0.2893, 0.9064], ["O", 0.425, 0.1831, 0.8132], ["O", 0.4773, 0.9433, 0.8234], ["O", 0.6124, 0.2506, 0.9151], ["Ga", 0.6657, 0.9634, 0.7029], ["Ga", 0.6815, 0.1439, 0.6423], ["O", 0.1755, 0.3616, 0.9607], ["Ga", 0.3353, 0.4749, 0.6472], ["O", 0.6542, 0.7923, 0.6257], ["Ga", 0.9914, 0.841, 0.9465], ["O", 0.9041, 0.3053, 0.9137], ["O", 0.3854, 0.1686, 0.6245], ["Ga", 0.6847, 0.6497, 0.6463], ["N", 0.7506, 0.8873, 0.7251], ["Ga", 0.8493, 0.9486, 0.7613], ["Ga", 0.1558, 0.5239, 0.8139], ["O", 0.0116, 0.6401, 0.6646], ["Ga", 0.905, 0.9581, 0.8899], ["O", 0.1832, 0.5036, 0.6656], ["Ga", 0.8637, 0.5267, 0.9481], ["O", 0.8687, 0.4743, 0.712], ["Ga", 0.4354, 0.0837, 0.8448], ["O", 0.7039, 0.7591, 0.7751], ["O", 0.7317, 0.9471, 0.9072], ["O", 0.1451, 0.8454, 0.9602], ["Ga", 0.865, 0.0038, 0.6495], ["O", 0.4833, 0.6356, 0.9074], ["Ga", 0.4673, 0.3935, 0.7497], ["Ga", 0.5054, 0.1449, 0.7085], ["N", 0.7596, 0.1122, 0.9608], ["Ga", 0.4961, 0.3171, 0.6509], ["Ga", 0.3207, 0.602, 0.8847], ["Ga", 0.7681, 0.6346, 0.7691], ["O", 0.6858, 0.98, 0.6648], ["Ga", 0.7341, 0.2259, 0.9355], ["Ga", 0.1536, 0.931, 0.7309], ["N", 0.1591, 0.5084, 0.9066], ["O", 0.4856, 0.8136, 0.7132], ["Ga", 0.2508, 0.5171, 0.7405], ["N", 0.9625, 0.7068, 0.8541], ["Ga", 0.0445, 0.6309, 0.7033], ["Ga", 0.8628, 0.805, 0.7122], ["O", 0.8449, 0.806, 0.6703], ["O", 0.6183, 0.1851, 0.8573], ["Ga", 0.6091, 0.7999, 0.8863]]}, "structure_after_r2scan": {"lattice_angstrom": [[9.567, 5.524, 0.0], [-9.567, 5.524, 0.0], [0.0, 0.0, 47.888]], "sites_fractional": [["Ga", 0.0013, 0.4972, 0.585], ["Ga", 0.1681, 0.8312, 0.5845], ["Ga", 0.9998, 0.9951, 0.5868], ["Ga", 0.1685, 0.3337, 0.5863], ["Ga", 0.335, 0.6646, 0.5832], ["Ga", 0.3405, 0.1676, 0.5869], ["Ga", 0.5024, 0.4986, 0.5858], ["Ga", 0.669, 0.8282, 0.5862], ["Ga", 0.5023, 0.9985, 0.5871], ["Ga", 0.6715, 0.3299, 0.5862], ["Ga", 0.8374, 0.6653, 0.5852], ["Ga", 0.8371, 0.1632, 0.5855], ["N", 0.1673, 0.6642, 0.5715], ["N", 0.3361, 0.9991, 0.5727], ["N", 0.1692, 0.1646, 0.5743], ["N", 0.3363, 0.4971, 0.5719], ["N", 0.5047, 0.8331, 0.5724], ["N", 0.5061, 0.334, 0.5729], ["N", 0.6697, 0.6639, 0.5725], ["N", 0.8345, 0.9956, 0.5727], ["N", 0.6695, 0.1638, 0.5726], ["N", 0.8348, 0.4979, 0.5723], ["N", 0.0019, 0.8318, 0.572], ["N", 0.0016, 0.3308, 0.5722], ["Ga", 0.1664, 0.6664, 0.5311], ["Ga", 0.3342, 0.0003, 0.532], ["Ga", 0.1671, 0.1662, 0.5326], ["Ga", 0.3337, 0.4991, 0.5315], ["Ga", 0.5014, 0.8344, 0.5318], ["Ga", 0.501, 0.3335, 0.532], ["Ga", 0.6669, 0.6664, 0.5318], ["Ga", 0.8334, 0.9992, 0.5319], ["Ga", 0.6668, 0.1662, 0.5319], ["Ga", 0.8332, 0.4996, 0.5317], ["Ga", 0.0001, 0.8334, 0.5315], ["Ga", 0.0002, 0.333, 0.5316], ["N", 0.0, 0.5, 0.5183], ["N", 0.1667, 0.8333, 0.5183], ["N", 0.0, 0.0, 0.5183], ["N", 0.1667, 0.3333, 0.5183], ["N", 0.3333, 0.6667, 0.5183], ["N", 0.3333, 0.1667, 0.5183], ["N", 0.5, 0.5, 0.5183], ["N", 0.6667, 0.8333, 0.5183], ["N", 0.5, 0.0, 0.5183], ["N", 0.6667, 0.3333, 0.5183], ["N", 0.8333, 0.6667, 0.5183], ["N", 0.8333, 0.1667, 0.5183], ["Ga", 0.0, 0.5, 0.4774], ["Ga", 0.1667, 0.8333, 0.4774], ["Ga", 0.0, 0.0, 0.4774], ["Ga", 0.1667, 0.3333, 0.4774], ["Ga", 0.3333, 0.6667, 0.4774], ["Ga", 0.3333, 0.1667, 0.4774], ["Ga", 0.5, 0.5, 0.4774], ["Ga", 0.6667, 0.8333, 0.4774], ["Ga", 0.5, 0.0, 0.4774], ["Ga", 0.6667, 0.3333, 0.4774], ["Ga", 0.8333, 0.6667, 0.4774], ["Ga", 0.8333, 0.1667, 0.4774], ["N", 0.1667, 0.6667, 0.4641], ["N", 0.3333, 1.0, 0.4641], ["N", 0.1667, 0.1667, 0.4641], ["N", 0.3333, 0.5, 0.4641], ["N", 0.5, 0.8333, 0.4641], ["N", 0.5, 0.3333, 0.4641], ["N", 0.6667, 0.6667, 0.4641], ["N", 0.8333, 1.0, 0.4641], ["N", 0.6667, 0.1667, 0.4641], ["N", 0.8333, 0.5, 0.4641], ["N", 0.0, 0.8333, 0.4641], ["N", 1.0, 0.3333, 0.4641], ["Ga", 0.1667, 0.6667, 0.4232], ["Ga", 0.3333, 1.0, 0.4232], ["Ga", 0.1667, 0.1667, 0.4232], ["Ga", 0.3333, 0.5, 0.4232], ["Ga", 0.5, 0.8333, 0.4232], ["Ga", 0.5, 0.3333, 0.4232], ["Ga", 0.6667, 0.6667, 0.4232], ["Ga", 0.8333, 1.0, 0.4232], ["Ga", 0.6667, 0.1667, 0.4232], ["Ga", 0.8333, 0.5, 0.4232], ["Ga", 0.0, 0.8333, 0.4232], ["Ga", 1.0, 0.3333, 0.4232], ["N", 0.0, 0.5, 0.4098], ["N", 0.1667, 0.8333, 0.4098], ["N", 0.0, 0.0, 0.4098], ["N", 0.1667, 0.3333, 0.4098], ["N", 0.3333, 0.6667, 0.4098], ["N", 0.3333, 0.1667, 0.4098], ["N", 0.5, 0.5, 0.4098], ["N", 0.6667, 0.8333, 0.4098], ["N", 0.5, 0.0, 0.4098], ["N", 0.6667, 0.3333, 0.4098], ["N", 0.8333, 0.6667, 0.4098], ["N", 0.8333, 0.1667, 0.4098], ["Ga", 0.0, 0.5, 0.369], ["Ga", 0.1667, 0.8333, 0.369], ["Ga", 0.0, 0.0, 0.369], ["Ga", 0.1667, 0.3333, 0.369], ["Ga", 0.3333, 0.6667, 0.369], ["Ga", 0.3333, 0.1667, 0.369], ["Ga", 0.5, 0.5, 0.369], ["Ga", 0.6667, 0.8333, 0.369], ["Ga", 0.5, 0.0, 0.369], ["Ga", 0.6667, 0.3333, 0.369], ["Ga", 0.8333, 0.6667, 0.369], ["Ga", 0.8333, 0.1667, 0.369], ["N", 0.1667, 0.6667, 0.3556], ["N", 0.3333, 1.0, 0.3556], ["N", 0.1667, 0.1667, 0.3556], ["N", 0.3333, 0.5, 0.3556], ["N", 0.5, 0.8333, 0.3556], ["N", 0.5, 0.3333, 0.3556], ["N", 0.6667, 0.6667, 0.3556], ["N", 0.8333, 1.0, 0.3556], ["N", 0.6667, 0.1667, 0.3556], ["N", 0.8333, 0.5, 0.3556], ["N", 0.0, 0.8333, 0.3556], ["N", 1.0, 0.3333, 0.3556], ["H", 0.3333, 1.0, 0.3343], ["H", 0.1667, 0.1667, 0.3343], ["H", 0.3333, 0.5, 0.3343], ["H", 0.5, 0.8333, 0.3343], ["H", 0.6667, 0.6667, 0.3343], ["H", 0.6667, 0.1667, 0.3343], ["H", 0.8333, 0.5, 0.3343], ["H", 0.0, 0.8333, 0.3343], ["H", 1.0, 0.3333, 0.3343], ["Ga", 0.9997, 0.5033, 0.002], ["Ga", 0.1614, 0.8361, 0.9975], ["Ga", 0.9922, 0.0009, 0.0011], ["Ga", 0.161, 0.3349, 0.9994], ["Ga", 0.332, 0.669, 0.0006], ["Ga", 0.3299, 0.1686, 0.9982], ["Ga", 0.4954, 0.498, 0.9991], ["Ga", 0.6665, 0.8341, 0.9989], ["Ga", 0.5049, 0.0053, 0.0037], ["Ga", 0.6703, 0.3396, 0.0004], ["Ga", 0.8324, 0.6709, 0.0021], ["Ga", 0.8209, 0.1636, 0.9977], ["N", 0.1681, 0.6727, 0.0132], ["N", 0.3332, 0.0018, 0.0117], ["N", 0.1621, 0.1687, 0.0128], ["N", 0.3303, 0.5007, 0.0134], ["N", 0.4996, 0.8352, 0.0129], ["N", 0.5001, 0.3352, 0.0125], ["N", 0.6612, 0.6652, 0.0131], ["N", 0.8259, 0.0012, 0.0139], ["N", 0.664, 0.173, 0.0148], ["N", 0.8348, 0.5052, 0.0147], ["N", 0.9992, 0.8376, 0.0144], ["N", 0.9928, 0.3308, 0.0125], ["Ga", 0.1672, 0.6683, 0.054], ["Ga", 0.3322, 0.0002, 0.0535], ["Ga", 0.1659, 0.167, 0.0537], ["Ga", 0.3329, 0.4995, 0.054], ["Ga", 0.5004, 0.833, 0.0543], ["Ga", 0.5002, 0.3337, 0.0535], ["Ga", 0.6655, 0.6663, 0.0539], ["Ga", 0.8322, 0.0003, 0.054], ["Ga", 0.6676, 0.1683, 0.0549], ["Ga", 0.8335, 0.5006, 0.0548], ["Ga", 0.0004, 0.8341, 0.0544], ["Ga", 0.9988, 0.332, 0.0536], ["N", 0.0, 0.5, 0.0676], ["N", 0.1667, 0.8333, 0.0676], ["N", 0.0, 0.0, 0.0676], ["N", 0.1667, 0.3333, 0.0676], ["N", 0.3333, 0.6667, 0.0676], ["N", 0.3333, 0.1667, 0.0676], ["N", 0.5, 0.5, 0.0676], ["N", 0.6667, 0.8333, 0.0676], ["N", 0.5, 0.0, 0.0676], ["N", 0.6667, 0.3333, 0.0676], ["N", 0.8333, 0.6667, 0.0676], ["N", 0.8333, 0.1667, 0.0676], ["Ga", 0.0, 0.5, 0.1085], ["Ga", 0.1667, 0.8333, 0.1085], ["Ga", 0.0, 0.0, 0.1085], ["Ga", 0.1667, 0.3333, 0.1085], ["Ga", 0.3333, 0.6667, 0.1085], ["Ga", 0.3333, 0.1667, 0.1085], ["Ga", 0.5, 0.5, 0.1085], ["Ga", 0.6667, 0.8333, 0.1085], ["Ga", 0.5, 0.0, 0.1085], ["Ga", 0.6667, 0.3333, 0.1085], ["Ga", 0.8333, 0.6667, 0.1085], ["Ga", 0.8333, 0.1667, 0.1085], ["N", 0.1667, 0.6667, 0.1218], ["N", 0.3333, 1.0, 0.1218], ["N", 0.1667, 0.1667, 0.1218], ["N", 0.3333, 0.5, 0.1218], ["N", 0.5, 0.8333, 0.1218], ["N", 0.5, 0.3333, 0.1218], ["N", 0.6667, 0.6667, 0.1218], ["N", 0.8333, 1.0, 0.1218], ["N", 0.6667, 0.1667, 0.1218], ["N", 0.8333, 0.5, 0.1218], ["N", 0.0, 0.8333, 0.1218], ["N", 1.0, 0.3333, 0.1218], ["Ga", 0.1667, 0.6667, 0.1627], ["Ga", 0.3333, 1.0, 0.1627], ["Ga", 0.1667, 0.1667, 0.1627], ["Ga", 0.3333, 0.5, 0.1627], ["Ga", 0.5, 0.8333, 0.1627], ["Ga", 0.5, 0.3333, 0.1627], ["Ga", 0.6667, 0.6667, 0.1627], ["Ga", 0.8333, 1.0, 0.1627], ["Ga", 0.6667, 0.1667, 0.1627], ["Ga", 0.8333, 0.5, 0.1627], ["Ga", 0.0, 0.8333, 0.1627], ["Ga", 1.0, 0.3333, 0.1627], ["N", 0.0, 0.5, 0.1761], ["N", 0.1667, 0.8333, 0.1761], ["N", 0.0, 0.0, 0.1761], ["N", 0.1667, 0.3333, 0.1761], ["N", 0.3333, 0.6667, 0.1761], ["N", 0.3333, 0.1667, 0.1761], ["N", 0.5, 0.5, 0.1761], ["N", 0.6667, 0.8333, 0.1761], ["N", 0.5, 0.0, 0.1761], ["N", 0.6667, 0.3333, 0.1761], ["N", 0.8333, 0.6667, 0.1761], ["N", 0.8333, 0.1667, 0.1761], ["Ga", 0.0, 0.5, 0.2169], ["Ga", 0.1667, 0.8333, 0.2169], ["Ga", 0.0, 0.0, 0.2169], ["Ga", 0.1667, 0.3333, 0.2169], ["Ga", 0.3333, 0.6667, 0.2169], ["Ga", 0.3333, 0.1667, 0.2169], ["Ga", 0.5, 0.5, 0.2169], ["Ga", 0.6667, 0.8333, 0.2169], ["Ga", 0.5, 0.0, 0.2169], ["Ga", 0.6667, 0.3333, 0.2169], ["Ga", 0.8333, 0.6667, 0.2169], ["Ga", 0.8333, 0.1667, 0.2169], ["N", 0.1667, 0.6667, 0.2303], ["N", 0.3333, 1.0, 0.2303], ["N", 0.1667, 0.1667, 0.2303], ["N", 0.3333, 0.5, 0.2303], ["N", 0.5, 0.8333, 0.2303], ["N", 0.5, 0.3333, 0.2303], ["N", 0.6667, 0.6667, 0.2303], ["N", 0.8333, 1.0, 0.2303], ["N", 0.6667, 0.1667, 0.2303], ["N", 0.8333, 0.5, 0.2303], ["N", 0.0, 0.8333, 0.2303], ["N", 1.0, 0.3333, 0.2303], ["H", 0.3333, 1.0, 0.2516], ["H", 0.1667, 0.1667, 0.2516], ["H", 0.3333, 0.5, 0.2516], ["H", 0.5, 0.8333, 0.2516], ["H", 0.6667, 0.6667, 0.2516], ["H", 0.6667, 0.1667, 0.2516], ["H", 0.8333, 0.5, 0.2516], ["H", 0.0, 0.8333, 0.2516], ["H", 1.0, 0.3333, 0.2516], ["O", 0.0086, 0.3563, 0.8107], ["Ga", 0.0276, 0.3254, 0.7715], ["Ga", 0.7167, 0.1696, 0.7543], ["N", 0.511, 0.9974, 0.6271], ["O", 0.0269, 0.7997, 0.7095], ["Ga", 0.1819, 0.1611, 0.6749], ["Ga", 0.3231, 0.7959, 0.8416], ["Ga", 0.5838, 0.3017, 0.7965], ["O", 0.0016, 0.9628, 0.7421], ["O", 0.5023, 0.5006, 0.6252], ["O", 0.3858, 0.2129, 0.8702], ["O", 0.203, 0.8654, 0.7582], ["N", 0.2099, 0.652, 0.7194], ["Ga", 0.8436, 0.3123, 0.7068], ["O", 0.8834, 0.5616, 0.9112], ["Ga", 0.8055, 0.9978, 0.9431], ["O", 0.9017, 0.416, 0.8592], ["Ga", 0.0911, 0.7915, 0.789], ["Ga", 0.216, 0.2085, 0.8726], ["O", 0.7443, 0.3711, 0.8168], ["O", 0.435, 0.7951, 0.8734], ["N", 0.0132, 0.1624, 0.6713], ["Ga", 0.355, 0.0115, 0.6465], ["O", 0.8419, 0.6672, 0.9636], ["Ga", 0.4949, 0.6601, 0.9454], ["Ga", 0.031, 0.3227, 0.6526], ["O", 0.2634, 0.9184, 0.8555], ["O", 0.3561, 0.9898, 0.7185], ["O", 0.8901, 0.3183, 0.7477], ["Ga", 0.8247, 0.6715, 0.8853], ["O", 0.1858, 0.9964, 0.6626], ["O", 0.2497, 0.3053, 0.9088], ["Ga", 0.7715, 0.2445, 0.8428], ["O", 0.9133, 0.8188, 0.9122], ["O", 0.4558, 0.8206, 0.7655], ["Ga", 0.6951, 0.4941, 0.7044], ["O", 0.6489, 0.8083, 0.9604], ["O", 0.466, 0.6608, 0.6662], ["O", 0.1607, 0.8218, 0.6233], ["Ga", 0.5752, 0.3053, 0.8838], ["O", 0.3412, 0.3368, 0.6665], ["Ga", 0.9644, 0.4683, 0.895], ["Ga", 0.0194, 0.839, 0.647], ["Ga", 0.4992, 0.823, 0.6412], ["O", 0.4361, 0.556, 0.7412], ["O", 0.5712, 0.1522, 0.7756], ["O", 0.3234, 0.811, 0.6637], ["O", 0.8272, 0.1189, 0.8385], ["O", 0.8382, 0.6595, 0.6246], ["O", 0.9721, 0.0992, 0.9183], ["O", 0.5372, 0.3388, 0.7218], ["Ga", 0.1676, 0.6607, 0.6414], ["O", 0.0022, 0.5065, 0.6236], ["O", 0.7004, 0.325, 0.6251], ["O", 0.91, 0.6571, 0.7842], ["O", 0.0919, 0.2838, 0.8699], ["O", 0.062, 0.0179, 0.8687], ["O", 0.1737, 0.3614, 0.6242], ["O", 0.132, 0.3375, 0.7334], ["Ga", 0.3367, 0.8326, 0.7384], ["O", 0.7419, 0.6433, 0.7279], ["Ga", 0.1672, 0.5263, 0.9459], ["O", 0.0169, 0.5233, 0.9632], ["N", 0.6738, 0.494, 0.6654], ["Ga", 0.1271, 0.1717, 0.7419], ["O", 0.6845, 0.4866, 0.8698], ["O", 0.5964, 0.4532, 0.7759], ["O", 0.0018, 0.1442, 0.7731], ["O", 0.2919, 0.2388, 0.7659], ["Ga", 0.8301, 0.5244, 0.8417], ["O", 0.2169, 0.1341, 0.7128], ["O", 0.1907, 0.5056, 0.7765], ["O", 0.259, 0.5965, 0.8455], ["O", 0.845, 0.1547, 0.6244], ["O", 0.176, 0.7163, 0.8113], ["Ga", 0.3377, 0.6873, 0.6884], ["Ga", 0.0802, 0.8843, 0.8478], ["Ga", 0.2374, 0.1456, 0.8015], ["Ga", 0.5734, 0.759, 0.7447], ["O", 0.4694, 0.4912, 0.9596], ["O", 0.746, 0.7885, 0.8718], ["Ga", 0.016, 0.223, 0.8349], ["Ga", 0.8414, 0.4949, 0.6453], ["O", 0.4979, 0.1714, 0.6698], ["Ga", 0.5436, 0.9705, 0.7902], ["O", 0.3323, 0.6688, 0.6215], ["O", 0.9374, 0.9614, 0.9643], ["O", 0.7271, 0.3595, 0.9635], ["N", 0.6687, 0.1473, 0.7156], ["Ga", 0.3106, 0.3213, 0.9445], ["O", 0.8602, 0.3212, 0.6674], ["O", 0.3182, 0.1826, 0.9613], ["O", 0.337, 0.6636, 0.961], ["O", 0.1807, 0.2235, 0.8276], ["O", 0.7238, 0.0357, 0.7764], ["O", 0.1199, 0.9517, 0.8088], ["O", 0.9685, 0.9565, 0.6246], ["Ga", 0.0589, 0.285, 0.9083], ["O", 0.4147, 0.1883, 0.8135], ["O", 0.4662, 0.9513, 0.8233], ["O", 0.5961, 0.241, 0.9163], ["Ga", 0.6603, 0.9758, 0.7031], ["Ga", 0.6884, 0.1539, 0.6421], ["O", 0.1692, 0.3624, 0.9601], ["Ga", 0.3348, 0.4883, 0.6463], ["O", 0.6544, 0.8004, 0.6255], ["Ga", 0.9851, 0.8401, 0.9472], ["O", 0.8938, 0.3043, 0.9159], ["O", 0.3849, 0.1782, 0.6243], ["Ga", 0.6831, 0.6585, 0.6455], ["N", 0.7476, 0.9023, 0.7254], ["Ga", 0.8423, 0.9671, 0.762], ["Ga", 0.1533, 0.5396, 0.813], ["O", 0.012, 0.6549, 0.6647], ["Ga", 0.8958, 0.9561, 0.8913], ["O", 0.1827, 0.5124, 0.6657], ["Ga", 0.8591, 0.5257, 0.9484], ["O", 0.8625, 0.4871, 0.7111], ["Ga", 0.4181, 0.0891, 0.8457], ["O", 0.7084, 0.7742, 0.7741], ["O", 0.7204, 0.9484, 0.9076], ["O", 0.1397, 0.8444, 0.9603], ["Ga", 0.8706, 0.0104, 0.651], ["O", 0.4706, 0.638, 0.9072], ["Ga", 0.4504, 0.3929, 0.7498], ["Ga", 0.5018, 0.1595, 0.7082], ["N", 0.7421, 0.104, 0.9621], ["Ga", 0.4964, 0.3309, 0.6503], ["Ga", 0.3083, 0.6094, 0.885], ["Ga", 0.7559, 0.6369, 0.7681], ["O", 0.6899, 0.9921, 0.6651], ["Ga", 0.7225, 0.2226, 0.9366], ["Ga", 0.1701, 0.9546, 0.727], ["N", 0.1488, 0.5115, 0.9069], ["O", 0.4826, 0.8201, 0.713], ["Ga", 0.2481, 0.5239, 0.7399], ["N", 0.9463, 0.7018, 0.8546], ["Ga", 0.04, 0.6426, 0.7037], ["Ga", 0.8649, 0.8287, 0.7113], ["O", 0.8486, 0.8244, 0.6702], ["O", 0.5999, 0.1842, 0.8587], ["Ga", 0.598, 0.8022, 0.8865]]}, "definitions": "The barrier for holes is the channel's valence edge less the insulator's, and that for electrons is the insulator's conduction edge less the channel's. By our own rule, the glass's valence edge passes over one filled level for every 20 anions, which in oxides usually puts it 0.2 to 0.7 eV under the highest, and with nitrogen can put it further. Its conduction edge passes over up to as many empty levels that are spread over fewer than ten atoms.", "run_times": ["r²SCAN and HSE06 on the channel's crystal (4 atoms): 11 s on 16 vCPUs (Intel Xeon).", "melt, quench and vibrations of the glass with PET-MAD, 6 runs (124 atoms): 2,705 to 3,780 s each on 4 vCPUs (AMD EPYC).", "r²SCAN relaxation of the glass in the DFT code, 6 runs (124 atoms): 162 to 2,187 s each on 16 vCPUs (AMD EPYC, Intel Xeon).", "levels of the glass in the DFT code, once with HSE06 and twice with dielectric-dependent PBE0, 6 runs (124 atoms): 413 to 1,172 s each on 16 vCPUs (AMD EPYC, Intel Xeon).", "melt and quench of the insulator on the channel with PET-MAD, 10 runs (310 atoms): 1,647 to 2,673 s each on 16 vCPUs (AMD EPYC).", "r²SCAN relaxation of the stack in the DFT code, 10 runs (400 atoms): 350 to 1,245 s each on 16 vCPUs (AMD EPYC, Intel Xeon)."]}